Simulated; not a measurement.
{"formula": "Sr2Au3Al4Ge", "space_group": "P-4m2", "property": "optical response and colour of a metal", "method": {"name": "r²SCAN", "program": "dft", "known_error": "In our tests on 21 metals, its reflectance near 633 nm missed the measured one by 4 percentage points in the median, but by 19 to 28 in copper, TiN and AuAl₂, and in an earlier test by 38 in VN."}, "notes": ["The spectrum is that of independent particles, without local fields or spin–orbit coupling. The free electrons' damping isn't calculated, but taken as 0.1 eV. The transitions between bands are smeared by 0.1 eV, and their lifetimes, which would smooth peaks and dips, are left out.", "A reflectance is a flat surface's at normal incidence, and the colour is that of its mirror reflection in daylight. They and ε are means over polarisations. The film is free-standing and has that mean ε, and the sunlight is AM1.5G. The sphere is far smaller than the wavelength, and a value for a range is a mean over photon energy.", "r²SCAN puts the filled d bands of Au too high, so any transitions from them begin too low, in a true metal by some tenths of an eV.", "The lowest plasmon is taken as the first energy at which ε₁ rises through zero with an ε₂ under 2, or under 5 if that zero is sharp. The strongest peak of energy loss can lie far higher. Over 8 eV ε₁ often grazes zero, so the plasmon can be many eV wide, and another zero could have counted. Its energy hasn't been tested against measurement."], "values": {"unscreened_plasma_energy_of_free_electrons_eV": 4.88, "least_unscreened_plasma_energy_over_polarisations_eV": 3.02, "polarisation_of_plasmon_and_onset": "across c", "lowest_plasmon_eV": 12.57, "interband_onset_eV": null, "reflectance_percent": {"450 nm": 54, "550 nm": 55, "633 nm": 60, "650 nm": 61}, "permittivity_at_633_nm": {"ε1": -7.1, "ε2": 14}, "interband_ε2": {"0.5 eV": 79, "0.75 eV": 45, "1 eV": 37, "1.25 eV": 30, "1.5 eV": 20, "2 eV": 13, "3 eV": 9.0, "5 eV": 4.9}, "plasmonic_quality_−ε1/ε2_at_633_nm": 0.5, "colour_CIELAB": {"L*": 79, "a*": 2, "b*": 2, "C*": 3}, "sunlight_absorbed_by_an_opaque_piece_percent": 34, "daylight_through_a_10_nm_film_percent": 31, "width_of_hyperbolic_range_eV": 0.0, "absorption_of_a_small_sphere_in_water_um2_per_um3": {"400 to 700 nm": 22, "700 to 1350 nm": 4.7}, "mean_interband_ε2_from_800_to_2500_nm": 40}, "structure": {"cell": {"a": 4.464, "c": 10.624}, "sites": [["Sr", "2g", 0, 0.5, 0.2479], ["Au", "1a", 0, 0, 0], ["Au", "2g", 0, 0.5, 0.6276], ["Al", "1c", 0.5, 0.5, 0.5], ["Al", "1d", 0, 0, 0.5], ["Al", "2g", 0, 0.5, 0.8675], ["Ge", "1b", 0.5, 0.5, 0]], "relaxed_in": "r²SCAN", "starting_structure": "a calculated one from the Alexandria database"}, "ground_state": {"method": "r²SCAN", "program": "dft", "energy_above_hull_meV_per_atom": 37, "magnetic_order": "none"}, "notes_on_the_results": {"notes": ["The free electrons' plasma energy is 4.88 eV (5.6 across c and 3.0 along c). The plasmon is given for light polarised across c, where the crystal conducts best. With the transitions between bands, the lowest plasmon lies at 12.57 eV, where that polarisation's ε₁ rises through zero and ε₂, with the free electrons' part, is 0.89.", "For light polarised across c, the ε₂ of the transitions between bands is already over 1 at 0.3 eV, the lowest energy that is looked at, so no onset is given. A clear window, in which it stays under 1 just above the plasmon, is looked for only where the plasmon lies under 5 eV.", "At 633 nm, depending on the polarisation, it reflects 63% across c and 56% along c, a contrast of 7 points.", "The absorption of a small sphere of it in water has no strong, clear peak between 0.5 and 5 eV, but rises to 107 μm² per μm³ by 5 eV. The sphere's plasmon needs ε₁ near −3.5 and a small ε₂.", "From 3.93 eV to 4.30 eV, ε₁ is negative for one polarisation and positive for another, and that is the widest of several such stretches. But to count as hyperbolic it has to be larger in size than ε₂ in both, and no such range is 0.05 eV wide. Within that stretch it comes nearest at 4.16 eV, where ε is −3.8 + 6.7i across c and 1.6 + 9.0i along c."]}, "run_times": {"this_property": ["r²SCAN single point with independent-particle optics (10 atoms, 294 k-points, 147-point k-mesh for the optics, 125 bands, k·p interpolation between the k-points): 84 s on 4 vCPUs (AMD EPYC)."]}}